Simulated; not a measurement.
{"formula": "V4SnC2Se", "space_group": "P-6m2", "property": "magnetic ground state among collinear orders", "method": {"name": "r²SCAN", "program": "dft", "known_error": "On metals of V to Ni other than oxides and halides in our tests, it told rightly whether a magnet has a net moment or is an antiferromagnet in 82 of 96, made strong magnets' net moments 14% too large on average, and gave moments to 13 of 22 that have no magnetic order. Its competing phases and elements may have used any of our builds. Put on one zero, their energies agreed within 0.13 meV per atom in nine of ten, but about one magnetic run in fifty ended in another state."}, "notes": ["The moments are spins alone, and a site's is that within a sphere whose radius is about 0.4 of its atom's shortest bond.", "A label such as V1 counts that element's sites, in the structure's order.", "The values with spin–orbit coupling rest on a further run, with no atom moved and the spins started along c. All the others leave it out.", "Plain r²SCAN's moments in the antiferromagnetic metals that we tested were about right where the measured ones are large, but 1 to 2 μB too high where those are about 2 μB or less. Plain r²SCAN also gives moments, small or large, to many metals that have no magnetic order."], "caution": "Some of these results are doubtful; see the notes after them.", "structure": {"cell": {"a": 3.146, "c": 12.036}, "sites": [["V", "2g", 0, 0, 0.3504], ["V", "2h", "1/3", "2/3", 0.1878], ["Sn", "1a", 0, 0, 0], ["C", "2i", "2/3", "1/3", 0.267], ["Se", "1d", "1/3", "2/3", 0.5]], "relaxed_in": "r²SCAN", "starting_structure": "a calculated one from the Open Quantum Materials Database"}, "values": {"magnetic_order": "antiferromagnetic", "kind_of_order_is_decided_in_this_method": true, "net_moment_μB_per_formula_unit": 0.0, "site_moments_μB": {"V1": [0.27, -0.27], "V2": [0.63, -0.63]}, "with_spin_orbit": {"sizes_of_spin_moments_μB": {"V": {"from": 0.3, "to": 0.7}}}, "without_it_on_the_same_k_points": {"sizes_of_spin_moments_μB": {"V": {"from": 0.3, "to": 0.7}}}, "list_of_orders": [{"order": "the ground state's order (spins opposed in all of the V1–V2 pairs at 2.67 Å, all of the V1–V1 pairs at 3.63 Å, none of the V2–V2 pairs at 4.51 Å and all of the V1–V1 pairs at 4.80 Å)", "energy_meV_per_magnetic_atom": -4.0}, {"order": "spins opposed in all of the V1–V2 pairs at 2.67 Å, none of the V1–V1 pairs at 3.63 Å, none of the V2–V2 pairs at 4.51 Å and none of the V1–V1 pairs at 4.80 Å", "energy_meV_per_magnetic_atom": 0}, {"order": "spins opposed in 1/3 of the V1–V2 pairs at 2.67 Å, none of the V1–V1 pairs at 3.63 Å, none of the V2–V2 pairs at 4.51 Å and 2/3 of the V1–V1 pairs at 4.80 Å", "energy_meV_per_magnetic_atom": 7.8}]}, "ground_state": {"method": "r²SCAN", "program": "dft", "energy_above_hull_meV_per_atom": 133}, "notes_on_the_results": {"notes": ["By their coarse meshes of k-points, the list's energies can be several meV off.", "Spins are parallel out to 7.08 Å, and opposed in all of the V2–V2 pairs at 7.52 Å and in none at 7.75 Å. That leaves out the V atoms with smaller moments. The spins form (001) layers 4.5 to 7.5 Å apart, two up and two down.", "This is the lowest state found from 17 collinear starts. The list's distances and energies, per magnetic atom, are from rougher runs with fewer k-points, on the structure relaxed from parallel spins. With the two compared states relaxed and with the full k-points, this state lies 5.1 meV per magnetic atom below the state that parallel spins led to. Some spins of a parallel start turned over by themselves, so there is no relaxed parallel state to compare with. The list leaves out further states, from +8.5 up. The atoms that count as magnetic here are half of the V."]}}